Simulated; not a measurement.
{"formula": "ScCo2Ga3", "space_group": "Cmcm", "property": "magnetic moments under pressure", "method": {"name": "r²SCAN, from cells of slightly less and more volume with the shape and atoms relaxed, at 0 K", "program": "dft", "known_error": "In our tests of r²SCAN on three strongly magnetic metals, the net moment's fall with pressure was within 12% of the measured one in two of them, but three times too small in YFe₂, and in 29 crystals whose d ln m/d ln V was 1 or more, another meta-GGA found no magnetic order in half, and typically differed by a factor of two in the rest."}, "notes": ["The remaining notes are on the crystal's structure and ground state.", "r²SCAN puts the magnetic metals Cr, Fe and Co too low in energy beside many of their compounds, so one that has been made can seem unstable, most of all where that element is among its competing phases."], "caution": "The crystal's structure or ground state is in some doubt; see the notes after the results.", "structure": {"cell": {"a": 8.69, "b": 7.69, "c": 5.248}, "sites": [["Sc", "4c", 0, 0.1212, 0.25], ["Co", "8e", 0.2707, 0, 0], ["Ga", "4c", 0, 0.4971, 0.25], ["Ga", "8g", 0.1712, 0.773, 0.25]], "relaxed_in": "r²SCAN", "starting_structure": "a calculated one from the Alexandria database"}, "values": {"log_moment_slope_with_log_volume": 9.31, "hydrostatic_bulk_modulus_GPa": 114}, "ground_state": {"method": "r²SCAN", "program": "dft", "energy_above_hull_meV_per_atom": 75, "magnetic_order": "antiferromagnetic"}, "notes_on_the_results": {"notes": ["With 2% less and more volume (steps of 0.02 in ln V), and the shape and atoms relaxed, in the same magnetic order, the pressure changes by +2.38 and −2.16 GPa, which is a bulk modulus of 114 GPa. Each 1% of volume changes a by 0.37%, b by 0.30% and c by 0.32%.", "The integral of the spin density's size, which is 0.28 μB per atom, changes by −20.08% when squeezed and by +17.15% when stretched, so d ln m/d ln V is 9.31.", "The remaining notes are on the crystal's structure and ground state.", "DFT often gives a metal weak moments that the real one lacks, so this one's may not be real."]}, "run_times": {"this_property": ["r²SCAN relaxation in a fixed cell, 7 runs (12 atoms, 490 k-points, spin-polarised): from 81 s (2 steps) to 2.4 min (4 steps) on 16 vCPUs (Intel Xeon), summing to 12 min."]}}